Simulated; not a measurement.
{"formula": "LiYPtSn", "space_group": "F-43m", "property": "effective masses", "method": {"name": "r²SCAN without spin–orbit coupling or phonons, as the bare bands' conductivity masses, averaged over each edge's carriers at 300 K", "program": "The DFT code and BoltzTraP2 26.3.1", "known_error": "In our tests against HSE06 with spin–orbit coupling, r²SCAN's mean masses were 8% off for the electrons of 12 semiconductors and 13% off for the holes of nine, which were mostly too light."}, "notes": ["The distance to the next band is the least at one k-point, among the states within 0.1 eV of the edge.", "Spin–orbit coupling on its heavy atoms can change the masses markedly.", "Coordinates of k are in the reciprocal axes of the conventional cell.", "The remaining notes are on the crystal's structure and ground state.", "In an intermetallic compound, boride, carbide or silicide of a transition metal, the gap in r²SCAN can be too wide as well as too narrow."], "values": {"electron_mass_mₑ": 0.93, "electron_density_of_states_mass_mₑ": 3.6, "effective_density_of_conduction_states_at_300_K_per_cm3": 1.7e+20, "conduction_bottom_at": "X", "distance_to_the_next_conduction_band_eV": 1.74, "hole_mass_mₑ": 0.26, "hole_density_of_states_mass_mₑ": 1.7, "effective_density_of_valence_states_at_300_K_per_cm3": 5.4e+19, "valence_top_at": "near k = (0.25, 0.25, 0)", "distance_to_the_next_valence_band_eV": 0.29}, "structure": {"cell": {"a": 6.704}, "sites": [["Li", "4a", 0, 0, 0], ["Y", "4c", 0.25, 0.25, 0.25], ["Pt", "4b", 0.5, 0.5, 0.5], ["Sn", "4d", 0.75, 0.75, 0.75]], "relaxed_in": "r²SCAN", "starting_structure": "a calculated one from the Open Quantum Materials Database"}, "ground_state": {"method": "r²SCAN", "program": "dft", "energy_above_hull_meV_per_atom": 0, "magnetic_order": "none"}, "run_times": {"this_property": ["r²SCAN single point with band energies, 7 runs (4 atoms, 7×7×7 k-mesh): from 2 s (bands at 35 k-points) to 13 s (bands at 320 k-points) on 4 vCPUs (AMD EPYC), summing to 46 s.", "BoltzTraP2, band interpolation and Boltzmann transport (4 atoms, 4 bands, 641 irreducible k-points): 34 s on 4 vCPUs (AMD EPYC).", "Together these used 5.3 vCPU-minutes."]}}